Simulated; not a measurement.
{"material": "amorphous Si₀.₇Zn₀.₃O₁.₇ on monolayer WS₂", "family": "amorphous insulators on monolayer channels", "design": {"channel": "WS2", "host": "Si", "guest": "Zn", "share": 0.3, "nitrogen": 0}, "what": "band alignment of amorphous Si₀.₇Zn₀.₃O₁.₇ and monolayer WS₂, as the mean of 16 stacks", "method": "A stack is periodic, with one perfect trigonal prismatic sheet of 12 formula units between the two faces of a film of the insulator. The film was melted and quenched alone by the learned potential PET-MAD, with every mass set to 25 u, and four hydrogens on each face, which extra anions balance (two H₂O in an oxide). Restraints kept it within 21 Å, the anions apart, and each hydrogen on an anion near its face. That potential, with D3's dispersion, laid the sheet on the film and set the stack's height. Then r²SCAN+rVV10 relaxed its atoms for up to about eight steps at Γ, and r²SCAN at one other k-point lined up the sheet and the film's middle by the potentials at their atoms. The insulator's edges are medians over 6 cells of the glass alone, which PET-MAD quenched and r²SCAN relaxed. They are from PBE0 with 1/ε∞ of exact exchange, in one snapshot of PET-MAD's zero-point and 300 K vibrations. The sheet is cut from the 2H crystal, as r²SCAN+rVV10 relaxes that. Its edges are the free sheet's in HSE06, each moved as spin–orbit coupling moves r²SCAN's. The code is our DFT code, but for the crystal, the spin–orbit shifts and the glass's ε∞, which are VASP's. The optical permittivity is from r²SCAN in VASP.", "check_against_measurements": {"summary": "This method failed its check, against 20 barriers for holes by photoemission on MoS₂ and WS₂ of one or more layers. A change of insulator was 1.31 eV off (root mean square), where 0.5 was allowed and predicting no change gives 1.28. The values were 1.0 eV off, and the worst, one each of TiO₂ and ZnO, 2.5 eV. Three changes of channel on silica were 0.95 eV off, against 0.57. Six conduction edges by internal photoemission were from 0.4 eV too low to 1.4 eV too high. These figures are from before hydrogen was tethered to the anions in the melt. The channel's gap, which the barrier for electrons subtracts, is unchecked, as are the density, the permittivity and the bonds.", "properties": {}}, "caveats": ["The barriers rest on the dipoles of the film's faces, which the potential and the assumed amount of hydrogen set, and the standard errors leave that out. The potential feels no long-range field, and nothing keeps a film unpolarised. So a stack's barriers are for the film's middle, between faces whose own can differ by 2 eV. An insulator that is grown on a sheet may meet it quite differently, and its screening of the sheet's gap isn't included.", "A stack has a gap if r²SCAN gives it over 0.3 eV at its one k-point. The others are averaged in, and the mean is unsound if they are the majority.", "By our own rule, a cell is partly crystallised if its cations' strongest Bragg peak is over half a perfect crystal's. Glassy ones have 0.15 to 0.4 of it, and some lie between.", "The hybrid's gaps of these glasses can miss those of real films by about 2 eV either way. Silica's is 9.9 eV against a measured 8.9 (Afanas'ev and Stesmans, 2000).", "The quick quench leaves defects in some films, such as molecules of water, or silicon with under four anions."], "against_photoemission": "This very pair wasn't compared. In the check's SiO₂ on monolayer WS₂, the barrier for holes is 0.97 eV above one group's measured value. In the check's SiO₂ on multilayer WS₂, the insulator's conduction edge over the channel's valence edge is 0.59 eV above one group's measured value, and the barrier for holes is 0.85 eV above one group's measured value. This design may miss by another amount.", "percent_of_stacks_with_a_gap": 100.0, "channel_gap_ev": 2.09, "values": {"electron_barrier_ev": 1.746, "hole_barrier_ev": 3.765, "insulator_gap_ev": 7.6, "density_g_cm3": 2.815, "optical_permittivity": 2.365}, "standard_errors_of_sampling": {"electron_barrier_ev": 0.139, "hole_barrier_ev": 0.146, "insulator_gap_ev": 0.19, "density_g_cm3": 0.037, "optical_permittivity": 0.023}, "standard_deviation_between_stacks_ev": 0.389, "with_the_glass_edges_from": {"r2scan": {"electron_barrier_ev": 0.492, "hole_barrier_ev": 1.486}, "hse06": {"electron_barrier_ev": 0.876, "hole_barrier_ev": 2.382}, "dielectric_dependent_pbe0_at_rest": {"electron_barrier_ev": 1.801, "hole_barrier_ev": 3.958}}, "partly_crystallised_but_counted_with_the_rest": {"stacks": "0 of 16", "cells_of_the_glass": "0 of 6"}, "estimate_for_four_sheets": {"how": "No such stack was calculated. Four free sheets' edges are placed by the potentials at their outermost sheet's atoms, in the monolayer's line-up. They are from a 6×6 k-mesh, which can widen the gap by about 0.1 eV.", "electron_barrier_ev": 1.781, "hole_barrier_ev": 4.146, "channel_gap_ev": 1.674}, "definitions": "The barrier for holes is the channel's valence edge less the insulator's, and that for electrons is the insulator's conduction edge less the channel's. By our own rule, the glass's valence edge passes over one filled level for every 20 anions, which in oxides usually puts it 0.2 to 0.7 eV under the highest, and with nitrogen can put it further. Its conduction edge passes over up to as many empty levels that are spread over fewer than ten atoms.", "run_times": ["r²SCAN and HSE06 on the channel in our DFT code, 2 runs (3 to 12 atoms): 22 to 28 s each on 16 vCPUs (AMD EPYC, Intel Xeon).", "melt, quench and vibrations of the glass with PET-MAD, 6 runs (119 atoms): 2,493 to 3,565 s each on 4 vCPUs (AMD EPYC).", "r²SCAN relaxation of the glass in our DFT code, 6 runs (119 atoms): 314 to 859 s each on 16 vCPUs (AMD EPYC).", "levels of the glass in our DFT code, once with HSE06 and twice with dielectric-dependent PBE0, 6 runs (119 atoms): 268 to 503 s each on 16 vCPUs (AMD EPYC, Intel Xeon).", "melt and quench of the film with PET-MAD, 16 runs (147 atoms): 1,758 to 3,210 s each on 4 vCPUs (AMD EPYC).", "relaxation of the sheet on the film with PET-MAD and D3, 16 runs (183 atoms): 460 to 771 s each on 4 vCPUs (AMD EPYC).", "r²SCAN+rVV10 relaxation of the stack in our DFT code, 16 runs (183 atoms): 66 to 204 s each on 16 vCPUs (AMD EPYC, Intel Xeon)."]}